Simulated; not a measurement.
{"formula": "In2TiO5", "space_group": "Pnma", "property": "spin–orbit splittings at the band edges", "method": {"name": "r²SCAN with spin–orbit coupling", "program": "dft", "known_error": "In our tests on 11 semiconductors with no atom heavier than tellurium, r²SCAN's split-off energies were typically 5% under the measured ones (in Carrier and Wei, arXiv:cond-mat/0403409), while its gaps are usually too narrow, and its spin splittings have had only one test against measurement (Sakano et al., arXiv:1205.3005)."}, "notes": ["The bands, and so the gap, were made self-consistent with spin–orbit coupling, with no atom moved.", "The crystal has an inversion, which with time reversal keeps every level twofold, so no band's spins are split.", "Coordinates of k are in the reciprocal axes of the conventional cell.", "The remaining notes are on the crystal's structure and ground state.", "The gap in r²SCAN is typically 20 to 30% too narrow, by our tests."], "values": {"r²SCAN_gap_without_the_coupling_eV": 2.75, "r²SCAN_gap_with_the_coupling_eV": 2.75, "valence_top_at": "near k = (0.48, 0.32, 0)", "conduction_bottom_at": "Γ", "valence_spin_splitting_meV": 0, "valence_spin_splitting_coefficient_α_eV_Å": 0, "conduction_spin_splitting_meV": 0, "conduction_spin_splitting_coefficient_α_eV_Å": 0}, "structure": {"cell": {"a": 7.278, "b": 3.5, "c": 14.955}, "sites": [["In", "4c", 0.1, 0.25, 0.0835], ["In", "4c", 0.1725, 0.25, 0.7395], ["Ti", "4c", 0.1088, 0.25, 0.4221], ["O", "4c", 0.241, 0.25, 0.3195], ["O", "4c", 0.3464, 0.25, 0.4957], ["O", "4c", 0.3714, 0.25, 0.1487], ["O", "4c", 0.4265, 0.25, 0.9545], ["O", "4c", 0.4391, 0.25, 0.6756]], "relaxed_in": "r²SCAN", "starting_structure": "a calculated one from the Materials Project"}, "ground_state": {"method": "r²SCAN", "program": "dft", "energy_above_hull_meV_per_atom": 0, "magnetic_order": "none"}, "notes_on_the_results": {"notes": ["Without the coupling, neither edge is a threefold level that lies clear of the other bands, so no split-off energy is given."]}, "run_times": {"this_property": ["r²SCAN+SOC single point with band energies (32 atoms, 30 k-points, with a search for the band edges): 19 min on 16 vCPUs (AMD EPYC)."]}}